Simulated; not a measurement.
{"formula": "Sr2CoMoO6", "space_group": "C2/m", "property": "electronic permittivity and Born charges", "method": {"name": "HSE06 perturbation theory, with the ions held, on the structure from r²SCAN+U (U = 2.3 eV on Co and 2.7 eV on Mo), in its magnetic order", "program": "dft", "known_error": "In our tests of HSE06 on 15 magnetic insulators, beside four in which it gave no value or didn't finish, the electronic permittivity was typically 6% from the measured one, and no crystal's mean error was much over 10%, except in two compounds of Eu, whose values were 20 and 51% too high."}, "notes": ["The indices and the reflectance, at normal incidence, hold well below the gap and above the vibrations, and the polarisability is by Clausius and Mossotti's relation. A single permittivity is a mean over directions, and the single index and the reflectance follow from the mean electronic permittivity. The principal indices are listed lowest first, and the birefringence is their spread.", "Tensors have x along a and y in the plane of a and b, and a Born tensor is that of the atom at its site's listed position, with a row for each direction of the field. An element's sites are numbered in the structure's order.", "The structure's stability wasn't tested in HSE06.", "The remaining notes are on the crystal's structure and ground state.", "In our tests on oxides, the gap in r²SCAN with a U missed measured ones by 0.5 eV on average, and was about as often too wide as too narrow.", "r²SCAN+U can choose the wrong magnetic order, or give one to a crystal that really has none.", "With a U, an order of the d orbitals can distort a crystal far more than it really does."], "structure": {"cell": {"a": 9.689, "b": 5.58, "c": 5.632, "beta": 125.52}, "sites": [["Sr", "4i", 0.2512, 0, 0.7553], ["Co", "2a", 0, 0, 0], ["Mo", "2d", 0, 0.5, 0.5], ["O", "4i", 0.2602, 0, 0.3149], ["O", "8j", 0.0289, 0.2593, 0.7677]], "relaxed_in": "r²SCAN+U (U = 2.3 eV on Co and 2.7 eV on Mo)", "starting_structure": "a calculated one from the Materials Project"}, "values": {"electronic_permittivity": 4.85, "refractive_index": 2.2, "principal_refractive_indices": [2.193, 2.203, 2.212], "birefringence": 0.019, "reflectance_below_the_gap": 0.141, "electronic_polarisability_Å3_per_formula_unit": 16.6, "electronic_permittivity_tensor": [[4.81, 0, 0.01], [0, 4.85, 0], [0.01, 0, 4.89]], "born_charges_e": [{"site": "Sr", "mean": 2.58, "tensor": [[2.56, 0, -0.13], [0, 2.58, 0], [0.04, 0, 2.6]]}, {"site": "Co", "mean": 2.7, "tensor": [[2.66, 0, 0.19], [0, 2.62, 0], [-0.16, 0, 2.82]]}, {"site": "Mo", "mean": 7.82, "tensor": [[7.76, 0, -0.02], [0, 7.82, 0], [0.14, 0, 7.88]]}, {"site": "O1", "mean": -2.62, "tensor": [[-3.89, 0, -0.99], [0, -1.64, 0], [-1.07, 0, -2.33]]}, {"site": "O2", "mean": -2.61, "tensor": [[-1.94, -0.62, 0.52], [-0.57, -3.08, 1.17], [0.52, 1.16, -2.81]]}]}, "ground_state": {"method": "r²SCAN+U", "program": "dft", "energy_above_hull_meV_per_atom": 0, "magnetic_order": "antiferromagnetic"}, "notes_on_the_results": {"notes": ["The remaining notes are on the crystal's structure and ground state.", "The crystal's relaxation began in space group Fm-3m with 10 atoms in the primitive cell, and didn't keep that symmetry."]}, "run_times": {"this_property": ["HSE06 single point (20 atoms, 24 k-points, spin-polarised): 5.3 min on 16 vCPUs (AMD EPYC).", "HSE06 DFPT permittivity and Born charges with their ground state (20 atoms, 24 k-points, spin-polarised): 16 min on 32 vCPUs (AMD EPYC).", "Together these used 10 vCPU-hours."]}}